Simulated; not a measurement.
{"formula": "ZnH2Se2O8", "space_group": "P2_1/c", "property": "refractive index and optical absorption", "method": {"name": "r²SCAN by independent particles, moved to HSE06's gap, without excitons, local fields, phonons or spin–orbit coupling", "program": "dft", "known_error": "In our tests on 54 crystals with direct gaps over 1.2 eV, it missed the refractive index measured below the gap by 3% on average, while Abbe numbers were about a quarter too high, and absorption near the edge was often only half the measured."}, "notes": ["The remaining notes are on the crystal's structure and ground state.", "The gap in r²SCAN is typically 20 to 30% too narrow, by our tests."], "values": {"refractive_index_at_long_wavelengths": 1.7, "electronic_permittivity": 2.91, "refractive_index_at_589_nm": 1.73, "refractive_index_at_589_nm_by_polarisation": {"at 4° from c": 1.71, "along b": 1.72, "nearly perpendicular to the bc plane": 1.75}, "birefringence_at_long_wavelengths": 0.046, "birefringence_at_589_nm": 0.048, "abbe_number": 49, "onset_of_direct_absorption_at_1_per_μm_eV": 5.8, "onset_above_band_gap_eV": 0.63, "onset_of_direct_absorption_at_10_per_μm_eV": 6.42, "direct_absorption_at_589_nm_per_μm": 0, "efficiency_of_an_ideal_solar_cell_0.5_μm_thick_by_direct_absorption_percent": 0.0}, "structure": {"cell": {"a": 5.053, "b": 8.673, "c": 8.266, "beta": 118.89}, "sites": [["Zn", "2a", 0, 0, 0], ["H", "4e", 0.4277, 0.0092, 0.6429], ["Se", "4e", 0.3305, 0.6833, 0.2852], ["O", "4e", 0.0388, 0.6347, 0.3068], ["O", "4e", 0.3086, 0.5883, 0.0965], ["O", "4e", 0.3138, 0.6353, 0.7253], ["O", "4e", 0.3474, 0.1442, 0.0333]], "relaxed_in": "r²SCAN", "starting_structure": "a measured one from the Crystallography Open Database"}, "ground_state": {"method": "r²SCAN", "program": "dft", "energy_above_hull_meV_per_atom": 15, "magnetic_order": "none"}, "notes_on_the_results": {"notes": ["Every transition is moved up by 1.38 eV, which makes the least direct gap 5.17 eV, as in HSE06. That is also its band gap.", "The transition across r²SCAN's least direct gap, at Γ, is forbidden or nearly so: its Kane energy 2|p|²/m is under 0.01 eV. The first transition at that point whose mean Kane energy is 1 eV or more lies 1.03 eV higher.", "Direct absorption that is under 1 per μm, but can still matter in a thick piece, begins at the least direct gap of 5.17 eV.", "Some polarisation reaches 1 per μm at 5.71 eV, and at 5.95 eV all of them do, a spread of 0.24 eV. The first polarisation lies along b and the last at 9° from c, 90° apart.", "Up to 12 eV, the mean ε₂, smoothed, has peaks of 2.3 at 7.4 eV, 3.1 at 10.0 eV and 3.1 at 11.2 eV.", "The onsets share the error of HSE06's gap. In our tests on crystals other than halides to which it gave 4 to 6 eV, HSE06 missed 14 measured band gaps by 0.4 eV on average, nearly always too narrow, and 28 edges of absorption by as much, either way."]}, "run_times": {"this_property": ["HSE06 single point with band energies (26 atoms, 20 k-points, bands at 7 k-points): 33 s on 16 vCPUs (AMD EPYC).", "r²SCAN single point with independent-particle optics, 2 runs (26 atoms, 60 k-points): 22 s (1 k-point for the optics, 43 empty bands) and 7.0 min (72 empty bands) on 4 vCPUs (AMD EPYC).", "Together these used 38 vCPU-minutes."]}}